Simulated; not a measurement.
{"formula": "Sr2Zn2O2TeSe", "space_group": "P3m1", "property": "relaxed structure and formation energy", "method": {"name": "r²SCAN", "program": "dft", "known_error": "On compounds other than oxides and halides in our tests, it missed measured formation enthalpies by 0.06 eV per atom and volumes by 1.6% on average. Its competing phases and elements may have used any of our builds. Put on one zero, their energies agreed within 0.13 meV per atom in nine of ten, but about one magnetic run in fifty ended in another state."}, "notes": ["A learned potential took the relaxation's first steps, and DFT finished it. No distortion of lower symmetry was looked for, except any that an order of spins or orbitals brings, so the crystal may be unstable against one.", "The values with spin–orbit coupling rest on a further run, with no atom moved. All the others leave it out.", "The hull is built from a list of measured and predicted phases of these elements, in the same method. Most of those were relaxed by a learned potential and then loosely by DFT, which in a few left the potential's cell as it was.", "A label such as Sr1 counts that element's sites, in the structure's order.", "Our list of phases has no other structure of this formula, so none was compared.", "The gap of an oxide of Zn, Cd, In or tetravalent Sn in r²SCAN is often half the real one.", "With spin–orbit coupling a gap in r²SCAN is usually too narrow, so it needn't be nearer the real one than the gap without."], "structure": {"cell": {"a": 4.108, "c": 12.067}, "sites": [["Sr", "1a", 0, 0, 0], ["Sr", "1b", "1/3", "2/3", 0.4803], ["Zn", "1c", "2/3", "1/3", 0.2718], ["Zn", "1c", "2/3", "1/3", 0.7916], ["O", "1c", "2/3", "1/3", 0.4283], ["O", "1c", "2/3", "1/3", 0.9483], ["Te", "1a", 0, 0, 0.6977], ["Se", "1b", "1/3", "2/3", 0.198]], "relaxed_in": "r²SCAN", "before_relaxation": {"source": "a calculated one from the Open Quantum Materials Database", "space_group": "P3m1", "cell": {"a": 4.119, "c": 12.196}, "sites": [["Sr", "1a", 0, 0, 0], ["Sr", "1b", "1/3", "2/3", 0.4819], ["Zn", "1c", "2/3", "1/3", 0.2732], ["Zn", "1c", "2/3", "1/3", 0.792], ["O", "1c", "2/3", "1/3", 0.4307], ["O", "1c", "2/3", "1/3", 0.9495], ["Te", "1a", 0, 0, 0.6978], ["Se", "1b", "1/3", "2/3", 0.1978]]}}, "values": {"formation_energy_eV_per_atom": -1.909, "energy_above_hull_meV_per_atom": 13, "cohesive_energy_eV_per_atom": 4.04, "band_gap_eV": 1.49, "gap_is_direct": true, "least_direct_gap_eV": 1.49, "density_g_per_cm3": 5.13, "volume_Å3_per_atom": 22.04, "magnetic_order": "none", "formation_energy_with_spin_orbit_eV_per_atom": -1.906, "band_gap_with_spin_orbit_eV": 1.22, "least_direct_gap_with_spin_orbit_eV": 1.22, "dimensions_of_bonding": 3, "is_polar": true, "nearest_neighbours_Å": {"Zn–O": 1.89, "Sr–O": 2.45, "Zn–Se": 2.53, "Zn–Te": 2.63}, "neighbours": {"Sr1": "3 O at 2.45 Å and 3 Se at 3.37 Å [SrO₃Se₃ octahedron, angles 75 to 114°]", "Sr2": "3 O at 2.45 Å, 3 Zn at 3.46 Å and 3 Te at 3.54 Å [SrO₃Te₃ octahedron, angles 71 to 114°]", "Zn1": "1 O at 1.89 Å and 3 Se at 2.53 Å [ZnOSe₃ tetrahedron]", "Zn2": "1 O at 1.89 Å and 3 Te at 2.63 Å [ZnOTe₃ tetrahedron, angles 103 to 116°]", "O1 and O2": "1 Zn at 1.89 Å and 3 Sr at 2.45 Å", "Te": "3 Zn at 2.63 Å and 3 Sr at 3.54 Å", "Se": "3 Zn at 2.53 Å and 4 Sr (3 at 3.37 and 1 at 3.41 Å)"}, "lowest_mixture_of_other_formulas": [{"formula": "ZnO", "space_group": "P6_3mc", "share_of_atoms": 0.5, "formation_energy_eV_per_atom": -1.636, "structure_is_from": "the Materials Project"}, {"formula": "SrSe", "space_group": "Fm-3m", "share_of_atoms": 0.25, "formation_energy_eV_per_atom": -2.376, "structure_is_from": "the Materials Project"}, {"formula": "SrTe", "space_group": "Fm-3m", "share_of_atoms": 0.25, "formation_energy_eV_per_atom": -2.041, "structure_is_from": "the Materials Project"}], "energy_above_that_mixture_meV_per_atom": 13}, "notes_on_the_results": {"notes": ["Through its 3 O and 3 Se, Sr1 shares edges with 6 Sr and 3 Zn, and corners with 6 Zn. Through its 3 O and 3 Te, Sr2 shares edges with 6 Sr and 3 Zn, and corners with 6 Zn. Through its 1 O and 3 Se, Zn1 shares edges with 3 Sr, and corners with 6 Sr and 6 Zn (Zn–Se–Zn 108°). Through its 1 O and 3 Te, Zn2 shares edges with 3 Sr, and corners with 6 Sr and 6 Zn (Zn–Te–Zn 103°).", "The formation energy is relative to fcc Sr (ferromagnetic in r²SCAN, unlike the real metal; the moments lower that metal by about 8 meV per Sr atom), hcp Zn, O₂ molecules, trigonal Te and trigonal Se.", "No moments survive from a start with parallel spins.", "The band gap is direct, at Γ."]}, "run_times": {"relaxation_and_ground_state": ["The learned potential PET-MAD, first guess at the structure, which DFT may not use (8 atoms): 12 s on 4 vCPUs (AMD EPYC).", "r²SCAN single point, 3 runs (8 atoms): from 6 s (50 k-points) to 18 s (72 k-points, spin-polarised) on 4 vCPUs (AMD EPYC), summing to 39 s.", "r²SCAN relaxation (8 atoms, 72 k-points, 6 steps): 18 s on 4 vCPUs (AMD EPYC).", "r²SCAN single point with band energies, 2 runs (8 atoms, 72 k-points): 7 s (bands at 4 k-points) and 14 s (bands at 57 k-points) on 4 vCPUs (AMD EPYC).", "r²SCAN+SOC single point with band energies (8 atoms, 50 k-points, bands at 6 k-points): 20 s on 4 vCPUs (AMD EPYC).", "r²SCAN+SOC single point with band energies (8 atoms, 50 k-points, with a search for the band edges over many further k-points): 11 s on 16 vCPUs (AMD EPYC).", "Together these used 10 vCPU-minutes."]}}